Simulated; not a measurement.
{"formula": "Ni5RuRh6", "space_group": "Cmmm", "property": "orbital make-up of the electronic states", "method": {"name": "r²SCAN, with Löwdin's projections of the states", "program": "our DFT code", "known_error": "In our tests on 61 crystals, our DFT code and VASP agreed within 0.05 eV on a centre and 1 point on a share nine times in ten, but another choice of orbitals often changes a share by 10 to 60% of itself, and typically moves a centre by 0.1 eV, or by 0.3 for an early metal's d and 0.7 for a metal's p."}, "notes": ["Our DFT code projects the states on free atoms' orbitals, made orthogonal by Löwdin's method, and our own script averages over energy, so counts and shares are approximate.", "A shell's centre is the mean energy of the middle 80% of its filled states, over all its element's atoms, and its marks are the means around their 10% and 90% points. Its count includes its share of the bonds, so a formally empty shell has one too.", "Energies are from the Fermi level, and states are counted down to −12 eV. A shell may have gaps between its marks, so its centre is a mean and needn't be a level. Weight in a distant band can pull a mark far out, and the centre too.", "Densities of states are of both spins, and are converged to about 5%, except beside narrow peaks and in dips. Those at the Fermi level are averaged over about 0.1 eV, so beside a steep edge they take in its tail.", "The rest of the states lies in shells that aren't named, such as most elements' outer s, or in no orbital, as between the atoms. Most metals' empty p shells aren't projected on, so their neighbours' counts and shares take in part of that weight.", "The remaining notes are on the crystal's structure and ground state.", "r²SCAN can give a metal moments that are too large, or that the real one lacks, and can choose the wrong order."], "values": {"filled_shells": {"Ni 3d": {"electrons_per_atom": 8.7, "centre_eV": -2.2, "lower_mark_eV": -4.3, "upper_mark_eV": -0.7}, "Ru 4d": {"electrons_per_atom": 7.2, "centre_eV": -3.23, "lower_mark_eV": -5.5, "upper_mark_eV": -0.6}, "Rh 4d": {"electrons_per_atom": 8.3, "centre_eV": -3.06, "lower_mark_eV": -5.3, "upper_mark_eV": -0.6}}, "states_at_the_fermi_level_per_eV_per_atom": 1.01, "mean_states_per_eV_per_atom_in_ranges_from_the_fermi_level": {"−1.5 to 0 eV": 1.59, "−0.3 to 0 eV": 1.05, "0 to 0.3 eV": 1.14, "0 to 1.5 eV": 0.91}, "shares_at_the_fermi_level_percent": {"Rh 4d": 48, "Ni 3d": 37, "Ru 4d": 8, "the rest": 7}, "states_at_the_fermi_level_per_eV_per_atom_of_its_element": {"Ni 3d": 0.9, "Ru 4d": 0.93, "Rh 4d": 0.98}}, "structure": {"cell": {"a": 3.724, "b": 11.171, "c": 7.27}, "sites": [["Ni", "2a", 0, 0, 0], ["Ni", "4i", 0, 0.3352, 0], ["Ni", "4j", 0, 0.3328, 0.5], ["Ru", "2d", 0, 0, 0.5], ["Rh", "4l", 0, 0.5, 0.2485], ["Rh", "8n", 0, 0.168, 0.2486]], "relaxed_in": "r²SCAN", "starting_structure": "a calculated one from the Alexandria database"}, "ground_state": {"method": "r²SCAN", "program": "our DFT code", "energy_above_hull_meV_per_atom": 50, "magnetic_order": "ferromagnetic"}, "notes_on_the_results": {"notes": ["Within 1.5 eV of the Fermi level the density of states, per eV and atom and averaged over about 0.1 eV, is highest (1.94) at the lower end of that range. Within 1.5 eV of the Fermi level it is lowest (0.34) at the upper end of that range."]}, "run_times": {"this_property": ["Our DFT code, r²SCAN single point with density of states (12 atoms, 500 k-points, 3,249-point k-mesh for the density of states, spin-polarised): 3.1 min on 16 vCPUs (Intel Xeon)."]}}